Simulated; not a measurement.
{"formula": "Na2Cd2OsO6", "space_group": "C2/m", "property": "magnetic ground state among collinear orders", "method": {"name": "r²SCAN", "program": "dft", "known_error": "On insulators without a U in our tests, it told rightly whether a magnet has a net moment or is an antiferromagnet in 124 of 135, missed measured ordered moments by 0.4 μB on average, and gave an order to 9 of 22 that really have none. Its competing phases and elements may have used any of our builds. Put on one zero, their energies agreed within 0.13 meV per atom in nine of ten, but about one magnetic run in fifty ended in another state."}, "notes": ["The moments are spins alone, and a site's is that within a sphere whose radius is about 0.4 of its atom's shortest bond. That holds only a third to three quarters of a 4d or 5d ion's spin.", "A label such as O1 counts that element's sites, in the structure's order.", "The values with spin–orbit coupling rest on a further run, with no atom moved and the spins started along c. All the others leave it out.", "The ground state's two gaps alone don't show whether spin–orbit coupling has inverted the bands.", "The magnetic orders were compared without spin–orbit coupling, which is strong on Os, and can change which is lowest."], "caution": "Some of these results are doubtful; see the notes after them.", "values": {"magnetic_order": "antiferromagnetic", "kind_of_order_is_decided_in_this_method": true, "net_moment_μB_per_formula_unit": 0.0, "site_moments_μB": {"Os": [0.84, -0.84], "O1": [0.06, -0.06], "O2": [0.06, -0.06, 0.0]}, "with_spin_orbit": {"sizes_of_spin_moments_μB": {"Os": 0.79}}, "without_it_on_the_same_k_points": {"sizes_of_spin_moments_μB": {"Os": 0.84}}, "list_of_orders": [{"order": "the ground state's order (spins opposed in half of the Os–Os pairs at 5.57 Å and all at 5.73 Å)", "energy_meV_per_magnetic_atom": -43}, {"order": "spins opposed in half of the Os–Os pairs at 5.57 Å and none at 5.73 Å", "energy_meV_per_magnetic_atom": -42}, {"order": "parallel spins", "energy_meV_per_magnetic_atom": 0}, {"order": "spins opposed in none of the Os–Os pairs at 5.57 Å and all at 5.73 Å", "energy_meV_per_magnetic_atom": 7.2}, {"order": "spins opposed in all of the Os–Os pairs at 5.57 Å and none at 5.73 Å", "energy_meV_per_magnetic_atom": 33}]}, "structure": {"cell": {"a": 5.812, "b": 9.514, "c": 5.722, "beta": 110.17}, "sites": [["Na", "4g", 0, 0.1707, 0], ["Cd", "4h", 0, 0.342, 0.5], ["Os", "2c", 0, 0, 0.5], ["O", "4i", 0.2067, 0, 0.2938], ["O", "8j", 0.2055, 0.1447, 0.7016]], "relaxed_in": "r²SCAN", "starting_structure": "a calculated one from the Alexandria database"}, "ground_state": {"method": "r²SCAN", "program": "dft", "energy_above_hull_meV_per_atom": 83}, "notes_on_the_results": {"notes": ["By their coarse meshes of k-points, the list's energies can be several meV off.", "Spins are opposed in half of the Os–Os pairs at 5.57 Å and in all at 5.72 Å. The spins form alternating (1 1 −1) layers, 4.2 Å apart.", "This is the lowest state found from seven collinear starts. The list's distances and energies, per Os, are from rougher runs with fewer k-points, on the structure relaxed from parallel spins. With the two compared states relaxed and with the full k-points, this state lies 48 meV per Os below parallel spins. The list leaves out further states, from +36 up.", "In its magnetic order, a distortion strains the crystal by up to 0.3% and shifts atoms by up to 0.02 Å, which is averaged out in the structure that is given.", "Without a U, the gap in r²SCAN of a compound with moments on an open d shell can be several times too narrow."]}}